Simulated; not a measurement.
{"formula": "Ce2FeO5", "space_group": "Pnma", "property": "relaxed structure and formation energy", "method": {"name": "r²SCAN+U (U = 1 eV on Ce and 2.5 eV on Fe)", "program": "dft", "known_error": "On oxides and halides of Ce and uranium in our tests, it missed measured formation enthalpies by 0.04 eV per atom on average."}, "notes": ["The hull is built from a list of measured and predicted phases of these elements, in the same method. Most of those were relaxed by a learned potential and then loosely by DFT, which in a few left the potential's cell as it was.", "The energies of the metals with a U, and of O₂, F₂ and Cl₂, each have a shift that is fitted to measured formation enthalpies.", "A label such as Ce1 counts that element's sites, in the structure's order.", "The formation energy is relative to Ce's fitted energy, Fe's fitted energy and O₂'s fitted energy.", "Our list of phases has no other structure of this formula, so none was compared.", "The electrons with a U may settle in several states, and this is the lowest that a search found in this cell. The moment on Ce is the spin alone, without the orbital moment, which opposes the spin and is usually larger.", "Its gap is called direct or indirect in the zone of the magnetic cell, which is twice as large as the crystal's primitive cell and folds its bands.", "In our tests on oxides, the gap in r²SCAN with a U missed measured ones by 0.5 eV on average, and was about as often too wide as too narrow.", "r²SCAN+U can choose the wrong magnetic order, or give one to a crystal that really has none."], "caution": "Some of these results are doubtful; see the notes after them.", "structure": {"cell": {"a": 10.7, "b": 3.804, "c": 11.371}, "sites": [["Ce", "4c", 0.0995, 0.25, 0.2207], ["Ce", "4c", 0.1419, 0.25, 0.5621], ["Fe", "4c", 0.1881, 0.25, 0.8762], ["O", "4c", 0.0251, 0.25, 0.8178], ["O", "4c", 0.2194, 0.25, 0.0456], ["O", "4c", 0.2485, 0.25, 0.382], ["O", "4c", 0.2739, 0.25, 0.7241], ["O", "4c", 0.4853, 0.25, 0.0974]], "relaxed_in": "r²SCAN+U (U = 1 eV on Ce and 2.5 eV on Fe)", "before_relaxation": {"source": "a calculated one from the Alexandria database", "space_group": "Pnma", "cell": {"a": 10.69, "b": 3.794, "c": 11.506}, "sites": [["Ce", "4c", 0.1028, 0.25, 0.2207], ["Ce", "4c", 0.1421, 0.25, 0.5597], ["Fe", "4c", 0.1855, 0.25, 0.8769], ["O", "4c", 0.0179, 0.25, 0.8199], ["O", "4c", 0.2168, 0.25, 0.0476], ["O", "4c", 0.2465, 0.25, 0.3827], ["O", "4c", 0.2673, 0.25, 0.721], ["O", "4c", 0.4837, 0.25, 0.0968]]}}, "values": {"formation_energy_eV_per_atom": -3.134, "energy_above_hull_meV_per_atom": 53, "band_gap_eV": 0.1, "gap_is_direct": true, "least_direct_gap_eV": 0.1, "density_g_per_cm3": 5.97, "volume_Å3_per_atom": 14.46, "magnetic_order": "antiferromagnetic", "kind_of_order_is_decided_in_this_method": true, "net_moment_μB_per_formula_unit": 0.0, "dimensions_of_bonding": 3, "is_polar": false, "nearest_neighbours_Å": {"Fe–O": 1.87, "Ce–O": 2.32}, "neighbours": {"Ce1 and Ce2": "7 O at 2.32 to 2.47 Å [more O from 3.16 Å]", "Fe": "5 O at 1.87 to 2.02 Å [FeO₅ square pyramid]", "O1": "1 Fe at 1.87 Å and 2 Ce at 2.36 Å", "O2 and O4": "1 Fe at 1.95 to 1.96 Å and 3 Ce at 2.32 to 2.42 Å", "O3": "2 Fe at 2.02 Å (141° apart) and 2 Ce at 2.34 and 2.43 Å", "O5": "4 Ce (2 at 2.37, 1 at 2.40 and 1 at 2.47 Å)"}, "shortest_distances_of_other_pairs_Å": {"Ce–Fe": 3.38, "Ce–Ce": 3.8, "Fe–Fe": 3.8}, "lowest_mixture_of_other_formulas": [{"formula": "CeO2", "space_group": "Fm-3m", "share_of_atoms": 0.75, "formation_energy_eV_per_atom": -3.768, "structure_is_from": "the Materials Project"}, {"formula": "Fe3O4", "space_group": "Imma", "share_of_atoms": 0.219, "formation_energy_eV_per_atom": -1.65, "structure_is_from": "the Materials Project"}, {"formula": "Fe", "share_of_atoms": 0.031}], "energy_above_that_mixture_meV_per_atom": 53}, "notes_on_the_results": {"notes": ["DFT reaches this structure both by itself and after a learned potential has taken the relaxation's first steps. No distortion of lower symmetry was looked for, except any that an order of spins or orbitals brings, so the crystal may be unstable against one.", "Through its 7 O, Ce1 shares edges with 5 Ce and 2 Fe, and corners with 2 Ce and 3 Fe. Through its 7 O, Ce2 shares edges with 7 Ce and 2 Fe, and corners with 2 Ce and 1 Fe. Through its 5 O, Fe shares edges with 4 Ce, and corners with 4 Ce and 2 Fe (Fe–O–Fe 141°).", "The relaxed crystal is itself among the listed phases, one from Alexandria.", "The lowest calculated mixture of competing phases rests on the fitted energy of Fe, with which that metal's compounds are usually off by 0.1 eV for each of its atoms, and seldom by over 0.3. Alloys and other metal-rich compounds of Fe are left out in r²SCAN+U, and one of them might lower the mixture.", "Occupations of the f and d shells' natural orbitals, out of 1 for each spin, with U = 1 eV on Ce and 2.5 eV on Fe: Ce1, majority 0.51, 0.09, 0.05, 0.04, 0.02 × 3 and minority 0.07, 0.04 × 2, 0.02 × 3, 0.01; Ce2, majority 0.53, 0.09, 0.04, 0.03, 0.02 × 3 and minority 0.07, 0.03 × 2, 0.02 × 4; Fe, majority 1.00, 0.99 × 4 and minority 0.26, 0.22, 0.15 × 2, 0.08."]}, "run_times": {"relaxation_and_ground_state": ["The learned potential PET-OMat, first guess at the structure, which DFT may not use (32 atoms): 10 s on 4 vCPUs (Intel Xeon).", "r²SCAN+U single point, 15 runs: from 81 s (32 atoms, 40 k-points, light settings) to 7.8 min (32 atoms, 40 k-points, spin-polarised, light settings) on 4 vCPUs (Intel Xeon), summing to 83 min.", "r²SCAN+U single point, 25 runs (spin-polarised): from 67 s (32 atoms, 40 k-points, light settings) to 23 min (64 atoms, 24 k-points, light settings) on 16 vCPUs, summing to 2.3 h.", "r²SCAN+U single point, 5 runs (spin-polarised): from 40 s (64 atoms, 24 k-points, light settings) to 2.7 min (64 atoms, 120 k-points) on one H100 GPU, summing to 6.4 min.", "r²SCAN+U single point, 2 runs (spin-polarised): 12 min (64 atoms, 120 k-points) and 16 min (32 atoms, 216 k-points) on 32 vCPUs (AMD EPYC).", "r²SCAN+U search for the lowest filling of the orbitals, 2 runs (32 atoms, 6 k-points, spin-polarised, light settings): 4.5 to 7.5 min each on 4 vCPUs.", "r²SCAN+U search for the lowest filling of the orbitals (64 atoms, 4 k-points, spin-polarised, light settings): 45 s on 16 vCPUs (AMD EPYC).", "r²SCAN+U relaxation, 4 runs (spin-polarised): from 16 min (64 atoms, 24 k-points, 10 steps) to 20 min (64 atoms, 24 k-points, 8 steps) on 16 vCPUs (AMD EPYC), summing to 72 min.", "r²SCAN+U relaxation (32 atoms, 32 k-points, spin-polarised, 6 steps): 12 min on 4 vCPUs (AMD EPYC).", "r²SCAN+U relaxation (32 atoms, 90 k-points, spin-polarised, 8 steps): 82 s on one H100 GPU.", "r²SCAN+U single point, with its SCF unconverged (32 atoms, 24 k-points, spin-polarised): 5.6 min on 4 vCPUs (Intel Xeon 6975P-C).", "r²SCAN+U single point with band energies (64 atoms, 120 k-points, bands at 103 k-points, spin-polarised): 3.1 min on one H100 GPU.", "r²SCAN+U single point with band energies (64 atoms, 120 k-points, bands at 23 k-points, spin-polarised): 14 min on 32 vCPUs (AMD EPYC).", "Together these used 86 vCPU-hours and 11 min of an H100."]}}